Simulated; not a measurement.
{"formula": "Mg6Bi2PN", "space_group": "Fm-3m", "property": "Seebeck coefficient against doping and temperature", "of": {"carriers": "holes"}, "method": {"name": "Boltzmann equation at a constant relaxation time, on HSE06's bands with spin–orbit coupling, as our own script fitted them to its levels and r²SCAN's", "program": "The DFT code and BoltzTraP2 26.3.1", "known_error": "In our tests on 16 doped crystals with gaps under 1 eV in r²SCAN, it missed 66 measured coefficients by 20 μV/K in the median, and nine in ten by under 70."}, "notes": ["BoltzTraP2 interpolated the bands from 65 k-points that symmetry leaves distinct, and misses further points near the edges by about 2 meV.", "The undoped values hang on the gap, and the coefficient above all on the assumption that electrons and holes have the same relaxation time. At 300 and 600 K they hold only for a perfect crystal, since a real one's defects can outnumber so few carriers. At 300 K the coefficient can be tens of μV/K off, since the sums count no state over 18 kT from the Fermi level.", "Each mass is that of one parabolic band with as many holes and the same conductivity or Seebeck coefficient. Those are of the holes alone, and count the undoped crystal's own among them.", "While one sign of carrier conducts, the coefficient depends on how the relaxation time changes with energy, and not on its length. The second set of values has scattering in proportion to the density of states, which in doped crystals missed measurements by more, nearly always falling short, and sometimes had the wrong sign.", "Doping only moves the Fermi level in the static crystal's bands, which is crude at 10²¹ per cm³. Phonon drag and polarons are left out, and whether the crystal can be so doped or so heated isn't calculated.", "The remaining notes are on the crystal's structure and ground state.", "The ground state's two gaps alone don't show whether spin–orbit coupling has inverted the bands.", "Without spin–orbit coupling, the gap in r²SCAN of a compound of Pb, Bi or Po can be far wider than the real one, as it is in PbTe and Bi₂Te₃.", "With spin–orbit coupling a gap in r²SCAN is usually too narrow, unless the bands are inverted, so it needn't be nearer the real one than the gap without."], "caution": "Some of these results are doubtful; see the notes after them.", "structure": {"cell": {"a": 9.273}, "sites": [["Mg", "24e", 0.27, 0, 0], ["Bi", "8c", 0.25, 0.25, 0.25], ["P", "4a", 0, 0, 0], ["N", "4b", 0.5, 0.5, 0.5]], "relaxed_in": "r²SCAN", "starting_structure": "a calculated one from the Materials Project"}, "values": {"net_doping_per_cm3": [1e+18, 1e+19, 1e+20, 1e+21], "seebeck_coefficient_microvolt_per_K": {"300 K": [374, 189, 62, 38], "600 K": [475, 285, 126, 74], "900 K": [175, 351, 190, 102]}, "seebeck_coefficient_with_scattering_by_density_of_states_microvolt_per_K": {"300 K": [311, 131, 18, -4], "600 K": [398, 213, 53, -15], "900 K": [48, 257, 94, -11]}, "conductivity_over_relaxation_time_1e18_per_ohm_m_s": {"300 K": [0.13, 1.3, 8.8, 47], "600 K": [0.1, 1.0, 7.9, 44], "900 K": [0.16, 0.8, 6.7, 40]}, "undoped_seebeck_coefficient_microvolt_per_K": {"300 K": -160, "600 K": -100, "900 K": -120}, "undoped_seebeck_coefficient_with_scattering_by_density_of_states_microvolt_per_K": {"300 K": -857, "600 K": -294, "900 K": -166}, "undoped_conductivity_over_relaxation_time_1e18_per_ohm_m_s": {"300 K": 6.7e-06, "600 K": 0.0097, "900 K": 0.15}, "undoped_carriers_of_each_sign_per_cm3": {"300 K": 21000000000000.0, "600 K": 4.1e+16, "900 K": 7.6e+17}, "fermi_level_below_the_valence_band_top_eV": {"300 K": [-0.05, 0.02, 0.15, 0.44], "600 K": [-0.16, -0.04, 0.13, 0.41], "900 K": [-0.28, -0.13, 0.08, 0.37]}, "conductivity_mass_in_electron_masses": {"300 K": [0.21, 0.23, 0.32, 0.6], "600 K": [0.27, 0.28, 0.36, 0.64], "900 K": [0.35, 0.36, 0.42, 0.71]}, "seebeck_mass_in_electron_masses": {"300 K": [0.4, 0.4, 0.46, 1.3], "600 K": [0.44, 0.45, 0.52, 1.3], "900 K": [0.54, 0.55, 0.63, 1.2]}, "highest_power_factor_over_relaxation_time_1e10_W_per_m_K2_s": {"300 K": 6.9, "600 K": 24, "900 K": 41}, "doping_at_that_power_factor_per_cm3": {"300 K": 1e+21, "600 K": 1e+21, "900 K": 1e+21}, "seebeck_coefficient_at_that_power_factor_microvolt_per_K": {"300 K": 38, "600 K": 74, "900 K": 102}, "with_a_coefficient_of_at_least_100_microvolt_per_K": {"highest_power_factor_over_relaxation_time_1e10_W_per_m_K2_s": {"300 K": 4.7, "600 K": 13}, "doping_at_that_power_factor_per_cm3": {"300 K": 2e+19, "600 K": 2e+20}, "seebeck_coefficient_at_that_power_factor_microvolt_per_K": {"300 K": 146, "600 K": 100}}, "gap_of_these_bands_eV": 0.61}, "ground_state": {"method": "r²SCAN", "program": "dft", "energy_above_hull_meV_per_atom": 35, "magnetic_order": "none"}, "notes_on_the_results": {"notes": ["The bands are r²SCAN's, corrected by a fit to HSE06's own levels at 48 k-points. Near the edges the fit misses a point that is left out of it by about 1 meV, on average.", "The bands have a gap of 0.61 eV, against a gap of 0.55 eV in r²SCAN with spin–orbit coupling. HSE06 was made self-consistent on a thin k-mesh, which can widen a narrow gap by about 0.05 eV.", "Within 0.3 eV of their top, the valence bands have maxima at Γ (one valley, shared by 2 bands).", "The undoped crystal's own electrons and holes change the coefficient by 10 μV/K or more up to 10¹⁹ per cm³ at 900 K, and the second set's often at heavier doping and lower temperature too. Those values hang on the gap, and on giving electrons and holes the same relaxation time.", "The highest power factor is sought among the dopings of 10¹⁷ to 10²¹ per cm³ that give the coefficient the carriers' own sign, and leave the Fermi level within 0.5 eV of the gap. At 300, 600 and 900 K it is still rising at one of those limits. At 300 and 600 K its coefficient is under 100 μV/K in size, so the carriers' own conduction of heat would leave a poor thermoelectric."]}, "run_times": {"this_property": ["r²SCAN+SOC single point with band energies, 4 runs (10 atoms, 5×5×5 k-mesh): from 8 s (bands at 16 k-points) to 12 s (bands at 34 k-points) on 16 vCPUs (Intel Xeon), summing to 40 s.", "r²SCAN+SOC single point with band energies, 2 runs (10 atoms, 5×5×5 k-mesh): 14 s (bands at 3 k-points) and 25 s (bands at 4 k-points) on 4 vCPUs (Intel Xeon).", "Gaussian-process model of a hybrid's correction to the bands, 3 runs: 1 s each on 4 vCPUs (AMD EPYC), summing to 3 s.", "HSE06+SOC single point with band energies, 2 runs (10 atoms, 16 k-points, light settings): 84 s (bands at 25 k-points) and 2.1 min (bands at 20 k-points) on 16 vCPUs (Intel Xeon).", "BoltzTraP2, band interpolation and Boltzmann transport (10 atoms, 6 bands, 65 irreducible k-points): 5 s on 4 vCPUs (AMD EPYC).", "BoltzTraP2, band interpolation and search for valleys (10 atoms, 6 bands, 65 irreducible k-points): 7 s on 4 vCPUs (AMD EPYC).", "Together these used 70 vCPU-minutes."]}}